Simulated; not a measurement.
{"formula": "Sc3Zr3FeTe2", "space_group": "P-62m", "property": "orbital make-up of the electronic states", "method": {"name": "r²SCAN, with Löwdin's projections of the states", "program": "our DFT code", "known_error": "In our tests on 61 crystals, our DFT code and VASP agreed within 0.05 eV on a centre and 1 point on a share nine times in ten, but another choice of orbitals often changes a share by 10 to 60% of itself, and typically moves a centre by 0.1 eV, or by 0.3 for an early metal's d and 0.7 for a metal's p."}, "notes": ["Our DFT code projects the states on free atoms' orbitals, made orthogonal by Löwdin's method, and our own script averages over energy, so counts and shares are approximate.", "A shell's centre is the mean energy of the middle 80% of its filled states, over all its element's atoms, and its marks are the means around their 10% and 90% points. Its count includes its share of the bonds, so a formally empty shell has one too.", "Energies are from the Fermi level, and states are counted down to −12 eV, or −17 for Sc 3d, Zr 4d, Te 5s and Te 5p. A shell may have gaps between its marks, so its centre is a mean and needn't be a level. Weight in a distant band can pull a mark far out, and the centre too.", "Densities of states are of both spins, and are converged to about 5%, except beside narrow peaks and in dips. Those at the Fermi level are averaged over about 0.1 eV, so beside a steep edge they take in its tail.", "The rest of the states lies in shells that aren't named, such as most elements' outer s, or in no orbital, as between the atoms. Most metals' empty p shells aren't projected on, so their neighbours' counts and shares take in part of that weight.", "The d shell of Sc is wide enough to take in part of the neighbours' states, so its weight in the filled states and at the Fermi level can be too high.", "These states are calculated without spin–orbit coupling, which would split Te 5p.", "The remaining notes are on the crystal's structure and ground state.", "A non-collinear magnetic order, of which none was calculated, may be lower.", "r²SCAN can give a metal moments that are too large, or that the real one lacks, and can choose the wrong order."], "caution": "The crystal's structure or ground state is in some doubt; see the notes after the results.", "structure": {"cell": {"a": 7.791, "c": 3.731}, "sites": [["Sc", "3f", 0.396, 0, 0], ["Zr", "3g", 0.7629, 0, 0.5], ["Fe", "1a", 0, 0, 0], ["Te", "2d", "1/3", "2/3", 0.5]], "relaxed_in": "r²SCAN", "starting_structure": "a calculated one from the Open Quantum Materials Database"}, "values": {"filled_shells": {"Sc 3d": {"electrons_per_atom": 1.9, "centre_eV": -1.57, "lower_mark_eV": -5.3, "upper_mark_eV": -0.2}, "Zr 4d": {"electrons_per_atom": 3.2, "centre_eV": -1.6, "lower_mark_eV": -4.2, "upper_mark_eV": -0.3}, "Fe 3d": {"electrons_per_atom": 6.8, "centre_eV": -2.31, "lower_mark_eV": -3.1, "upper_mark_eV": -0.8}, "Te 5s": {"electrons_per_atom": 1.7, "centre_eV": -12.82, "lower_mark_eV": -13.3, "upper_mark_eV": -11.1}, "Te 5p": {"electrons_per_atom": 4.5, "centre_eV": -4.68, "lower_mark_eV": -5.9, "upper_mark_eV": -2.4}}, "states_at_the_fermi_level_per_eV_per_atom": 1.03, "mean_states_per_eV_per_atom_in_ranges_from_the_fermi_level": {"−1.5 to 0 eV": 0.89, "−0.3 to 0 eV": 0.95, "0 to 0.3 eV": 0.91, "0 to 1.5 eV": 0.86}, "shares_at_the_fermi_level_percent": {"Zr 4d": 41, "Sc 3d": 32, "Fe 3d": 15, "Te 5p": 2, "the rest": 10}, "states_at_the_fermi_level_per_eV_per_atom_of_its_element": {"Sc 3d": 1.0, "Zr 4d": 1.28, "Fe 3d": 1.35, "Te 5s": 0.005, "Te 5p": 0.079}}, "ground_state": {"method": "r²SCAN", "program": "our DFT code", "energy_above_hull_meV_per_atom": 35, "magnetic_order": "antiferromagnetic"}, "notes_on_the_results": {"notes": ["Within 1.5 eV of the Fermi level the density of states, per eV and atom and averaged over about 0.1 eV, is highest (1.10) at +1.00 eV. Within 1.5 eV of the Fermi level it is lowest (0.61) at +0.60 eV.", "The remaining notes are on the crystal's structure and ground state.", "In its magnetic order, a distortion shifts atoms by up to 0.04 Å, which is averaged out in the structure that is given."]}, "run_times": {"this_property": ["Our DFT code, r²SCAN single point with density of states (36 atoms, 108 k-points, 500-point k-mesh for the density of states, spin-polarised): 5.9 min on 16 vCPUs (AMD EPYC)."]}}